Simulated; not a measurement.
{"formula": "SrLaMg2Rh", "space_group": "P4/mmm", "property": "relaxed structure and formation energy", "method": {"name": "r²SCAN", "program": "dft", "known_error": "On alloys and other crystals with few anions or none in our tests, it missed measured formation enthalpies by 0.05 eV per atom and volumes by 1.5% on average. Its competing phases and elements may have used any of our builds. Put on one zero, their energies agreed within 0.13 meV per atom in nine of ten, but about one magnetic run in fifty ended in another state."}, "notes": ["A learned potential took the relaxation's first steps, and DFT finished it. No distortion of lower symmetry was looked for, except any that an order of spins or orbitals brings, so the crystal may be unstable against one.", "The hull is built from a list of measured and predicted phases of these elements, in the same method. Most of those were relaxed by a learned potential and then loosely by DFT, which in a few left the potential's cell as it was.", "In our tests the cohesive energies of 22 transition metals missed by 0.4 eV per atom on average, and a compound carries its elements' errors in proportion.", "The states at the Fermi level are averaged over about 0.1 eV.", "Our list of phases has no other structure of this formula, so none was compared."], "structure": {"cell": {"a": 5.351, "c": 5.233}, "sites": [["Sr", "1a", 0, 0, 0], ["La", "1c", 0.5, 0.5, 0], ["Mg", "2e", 0, 0.5, 0.5], ["Rh", "1d", 0.5, 0.5, 0.5]], "relaxed_in": "r²SCAN", "before_relaxation": {"source": "a calculated one from the Alexandria database", "space_group": "P4/mmm", "cell": {"a": 5.36, "c": 5.27}, "sites": [["Sr", "1a", 0, 0, 0], ["La", "1c", 0.5, 0.5, 0], ["Mg", "2e", 0, 0.5, 0.5], ["Rh", "1d", 0.5, 0.5, 0.5]]}}, "values": {"formation_energy_eV_per_atom": -0.332, "energy_above_hull_meV_per_atom": 74, "cohesive_energy_eV_per_atom": 3.25, "band_gap_eV": 0.0, "states_at_fermi_level_per_eV_per_atom": 0.61, "unenhanced_sommerfeld_coefficient_mJ_per_K2_per_mol_of_atoms": 1.45, "density_g_per_cm3": 4.19, "volume_Å3_per_atom": 29.97, "magnetic_order": "none", "dimensions_of_bonding": 3, "is_polar": false, "nearest_neighbours_Å": {"La–Rh": 2.62, "Mg–Rh": 2.68, "Sr–Mg": 3.74}, "neighbours": {"Sr": "8 Mg at 3.74 Å and 4 La at 3.78 Å [cuboctahedron]", "La": "2 Rh at 2.62 Å (180° apart), 8 Mg at 3.74 Å and 4 Sr at 3.78 Å", "Mg": "2 Rh at 2.68 Å (180° apart), 4 Sr at 3.74 Å and 4 La at 3.74 Å", "Rh": "2 La at 2.62 Å and 4 Mg at 2.68 Å"}, "shortest_distances_of_other_pairs_Å": {"Mg–Mg": 3.78}, "lowest_mixture_of_other_formulas": [{"formula": "LaMgRh", "space_group": "Pnma", "share_of_atoms": 0.6, "formation_energy_eV_per_atom": -0.62, "structure_is_from": "the Materials Project"}, {"formula": "SrMg2", "space_group": "P6_3/mmc", "share_of_atoms": 0.3, "formation_energy_eV_per_atom": -0.111, "structure_is_from": "the Materials Project"}, {"formula": "Sr", "share_of_atoms": 0.1}], "energy_above_that_mixture_meV_per_atom": 74}, "notes_on_the_results": {"notes": ["The formation energy is relative to fcc Sr (ferromagnetic in r²SCAN, unlike the real metal; the moments lower that metal by about 8 meV per Sr atom), double hcp La, hcp Mg and fcc Rh.", "No lower state came from starting with parallel spins."]}, "run_times": {"relaxation_and_ground_state": ["The learned potential PET-MAD, first guess at the structure, which DFT may not use (5 atoms): 9 s on 4 vCPUs (AMD EPYC).", "r²SCAN single point, 5 runs (5 atoms): from 7 s to 10 s (both of those: 250 k-points, spin-polarised, light settings) on 4 vCPUs, summing to 42 s.", "r²SCAN relaxation (5 atoms, 250 k-points, 4 steps): 14 s on 4 vCPUs (Intel Xeon).", "r²SCAN single point with band energies (5 atoms, 288 k-points, bands at 153 k-points): 11 s on 4 vCPUs (AMD EPYC).", "Together these used 5.1 vCPU-minutes."]}}